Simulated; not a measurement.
{"formula": "RbCdFe2Br8", "space_group": "C2/m", "property": "magnetic ground state among collinear orders", "method": {"name": "r²SCAN+U+rVV10 (U = 2.5 eV on Fe)", "program": "dft", "known_error": "On oxides and halides with a U in our tests, it told rightly whether a magnet has a net moment or is an antiferromagnet in 158 of 184, missed measured ordered moments by 0.3 μB on average, and gave an order to 10 of 11 that really have none. Its competing phases and elements may have used any of our builds. Put on one zero, their energies agreed within 0.13 meV per atom in nine of ten, but about one magnetic run in fifty ended in another state."}, "notes": ["The moments are spins alone, and a site's is that within a sphere whose radius is about 0.4 of its atom's shortest bond.", "A label such as Br1 counts that element's sites, in the structure's order."], "caution": "Some of these results are doubtful; see the notes after them.", "structure": {"cell": {"a": 10.877, "b": 7.553, "c": 9.698, "beta": 100.12}, "sites": [["Rb", "2a", 0, 0, 0], ["Cd", "2c", 0, 0, 0.5], ["Fe", "4i", 0.3949, 0, 0.7184], ["Br", "4i", 0.2519, 0, 0.4985], ["Br", "4i", 0.3163, 0, 0.9302], ["Br", "8j", 0.0359, 0.2505, 0.7133]], "relaxed_in": "r²SCAN+U+rVV10 (U = 2.5 eV on Fe)", "starting_structure": "a calculated one from the Alexandria database"}, "values": {"magnetic_order": "ferromagnetic", "kind_of_order_is_decided_in_this_method": false, "net_moment_μB_per_formula_unit": 9.0, "magnetisation_T": 0.27, "site_moments_μB": {"Fe": 3.72, "Br1": 0.11, "Br2": 0.09, "Br3": 0.07}, "spin_polarisation_at_fermi_level_percent": -100, "whole_band_gap_of_the_insulating_spin_eV": 3.57, "list_of_orders": [{"order": "parallel spins", "energy_meV_per_magnetic_atom": 0}, {"order": "spins opposed in none of the Fe–Fe pairs at 5.16 Å, all at 5.54 Å and none at 6.12 Å", "energy_meV_per_magnetic_atom": 0.4}, {"order": "spins opposed in none of the Fe–Fe pairs at 5.16 Å, none at 5.54 Å and half at 6.12 Å", "energy_meV_per_magnetic_atom": 6.3}, {"order": "spins opposed in none of the Fe–Fe pairs at 5.16 Å, all at 5.54 Å and half at 6.12 Å", "energy_meV_per_magnetic_atom": 7.5}, {"order": "spins opposed in all of the Fe–Fe pairs at 5.16 Å, none at 5.54 Å and none at 6.12 Å", "energy_meV_per_magnetic_atom": 8.6}]}, "ground_state": {"method": "r²SCAN+U+rVV10", "program": "dft", "energy_above_hull_meV_per_atom": 94}, "notes_on_the_results": {"notes": ["By their coarse meshes of k-points, the list's energies can be several meV off.", "The polarisation is averaged over about 0.1 eV, and is negative since it favours the minority spin.", "The magnetic order is undecided, since the lowest states are too close to rank with confidence. One of them has opposed spins and no net moment, and the values are for another.", "This is the lowest state found from 14 collinear starts. The list's distances and energies, per Fe, are from rougher runs with fewer k-points, on the structure relaxed from parallel spins. With the full k-points, and relaxed only where that promised a gain, the best other state lies 0.4 meV per Fe higher. The list leaves out further states, from +9.2 up.", "The electrons with a U may settle in several states, and this is the lowest that a search found in this cell. A run that starts from free atoms' orbitals, with high parallel spins, ends instead in another metallic state. That lies 3 meV per atom above the lowest state that a search of the orbitals finds, with both on a starting guess that a learned potential had relaxed and DFT hadn't.", "The ground state's Fermi level lies about 0.2 eV above a gap of about 0.7 eV, with 1 electron between them for every 12 atoms, and about 0.2 eV below a gap of about 1.3 eV, with 1 hole between them for every 12 atoms. It is a half-metal, with its gap in the majority spin.", "The crystal comes out as a metal with its U, which suits insulators: a U favours moments, and an order of charges or orbitals that would open a gap can be missed."]}}